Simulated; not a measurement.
{"formula": "SiSeS", "space_group": "C2/m", "property": "point defect", "of": {"defect": "F on Se's site"}, "method": {"name": "HSE06 supercell at one k-point, with the atoms held where r²SCAN+rVV10 left them after a search in PBEsol, and corrected for its size", "program": "VASP 6.6.1, with our DFT code for the band gap and the permittivities, and pydefect 0.10.1 for the correction", "known_error": "Twenty donors' levels were 0.13 eV from measured ones on average, but the eight deeper than 0.1 eV were 0.3 off and the worst 1.2."}, "notes": ["Charges from +1 to −1 were calculated, in a supercell of 48 atoms whose images lie 11.4 Å apart. There, at one mean-value k-point, away from Γ, VASP relaxed eleven defect structures with PBEsol, and then, with r²SCAN+rVV10, the best at each charge that the defect held. A relaxation stops, often at its first step in the second functional, once it is predicted to gain under 4 meV more in the first or 8 meV in the second, and that gain is counted. One that runs out of steps may have up to 50 meV left. The size correction (after Kumagai and Oba) uses a static permittivity of 3.7 to 8.4 by axis.", "Only the nearest neighbours are listed, so longer bonds may be left out.", "The remaining notes are on the crystal's structure and ground state.", "The gap in r²SCAN+rVV10 is typically 20 to 30% too narrow, by our tests."], "caution": "Some of these results are doubtful; see the notes after them.", "values": {"host_band_gap_eV": 3.14, "stable_charges": [1, 0, -1], "transition_levels": [{"charges": "+1/0", "above_valence_band_eV": 1.67, "below_conduction_band_eV": 1.48}, {"charges": "0/-1", "above_valence_band_eV": 2.43, "below_conduction_band_eV": 0.71}]}, "structure": {"cell": {"a": 11.296, "b": 5.684, "c": 5.688, "beta": 120.38}, "sites": [["Si", "4g", 0, 0.2439, 0], ["Se", "4i", 0.3734, 0, 0.6543], ["S", "4i", 0.1137, 0, 0.9046]], "relaxed_in": "r²SCAN+rVV10", "starting_structure": "a calculated one from the Open Quantum Materials Database"}, "ground_state": {"method": "r²SCAN+rVV10", "program": "our DFT code", "energy_above_hull_meV_per_atom": 15, "magnetic_order": "none"}, "notes_on_the_results": {"notes": ["VASP then ran HSE06 on three of the defect's structures and on the perfect cell, with the atoms held. Those are the states that were stable in r²SCAN or might become so, and the hybrid hasn't tested any other charge. The valence-band top is the perfect cell's highest level, moved by r²SCAN's step from its k-point to the true top, and the gap of 3.1 eV is HSE06's by our DFT code.", "As the Fermi level rises through the gap, the defect's charge goes from +1 to 0, then −1. (+1/0) lies 1.67 eV above the valence-band top and 1.48 eV below the conduction-band bottom. (0/−1) lies 2.43 eV above the valence-band top and 0.71 eV below the conduction-band bottom.", "Counting from the valence-band top, the study from r²SCAN+rVV10's energies, in the same gap, has (+1/0) at 1.54 eV; (0/−1) at 2.40 eV.", "At a charge of +1, it has 1 Si at 1.60 Å, where Se had 2 Si at 2.28 Å (of which 1 Si is now 3.44 Å away), and lies 0.5 Å off the site, and one Si atom has moved 1.5 Å away from the defect's site. At a charge of 0, with one unpaired electron and 47% of the atoms' spin on one Si, it has 1 Si at 1.59 Å, where Se had 2 Si at 2.28 Å (of which 1 Si is now 3.61 Å away), and lies 0.6 Å off the site, and one Si atom has moved 1.3 Å away from the defect's site. At a charge of −1, it has 1 Si at 1.61 Å, where Se had 2 Si at 2.28 Å (of which 1 Si is now 3.95 Å away), and lies 0.7 Å off the site, and one Si atom has moved 1.6 Å away from the defect's site.", "HSE06 often makes so wide a gap too narrow, by a few tenths of an eV or, in the widest, by over 2 eV, so levels may lie further from one edge or both than is given, and one just inside the true gap may be missed."]}, "run_times": {"this_property": ["Our DFT code, r²SCAN single point, 2 runs (6 atoms): 7 s (60 k-points) and 10 s (245 k-points) on 4 vCPUs (AMD EPYC).", "Our DFT code, r²SCAN single point with band energies, 4 runs (6 atoms): from 6 s (60 k-points, bands at 15 k-points) to 10 s (60 k-points, bands at 118 k-points) on 4 vCPUs (AMD EPYC), summing to 30 s.", "Our DFT code, HSE06 single point with band energies, 2 runs (6 atoms, 60 k-points): 33 s (bands at 3 k-points) and 37 s (bands at 1 k-point) on 16 vCPUs (AMD EPYC).", "Our DFT code, r²SCAN DFPT Γ-point phonons, permittivity and Born charges with their ground state (6 atoms, 120 k-points, further k-points of its own for the field's response): 21 s on 16 vCPUs (AMD EPYC).", "pydefect, finite-size charge corrections, 12 runs: 2 to 3 s each on 4 vCPUs (AMD EPYC), summing to 30 s.", "Its runs, timed or not, include those on the perfect crystal, and the semilocal search for the defect's structures."]}}